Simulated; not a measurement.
{"formula": "Fe10O11", "space_group": "P-1", "property": "relaxed structure and formation energy", "method": {"name": "r²SCAN+U (U = 2.5 eV on Fe)", "program": "dft", "known_error": "On oxides and halides with a U in our tests, it missed measured formation enthalpies by 0.03 eV per atom and volumes by 1% on average. Its competing phases and elements may have used any of our builds. Put on one zero, their energies agreed within 0.13 meV per atom in nine of ten, but about one magnetic run in fifty ended in another state."}, "notes": ["A learned potential took the relaxation's first steps, and DFT finished it. No distortion of lower symmetry was looked for, except any that an order of spins or orbitals brings, so the crystal may be unstable against one.", "The hull is built from a list of measured and predicted phases of these elements, in the same method. Most of those were relaxed by a learned potential and then loosely by DFT, which in a few left the potential's cell as it was.", "The energies of the metals with a U, and of O₂, F₂ and Cl₂, each have a shift that is fitted to measured formation enthalpies.", "A label such as Fe1 counts that element's sites, in the structure's order.", "The formation energy is relative to Fe's fitted energy and O₂'s fitted energy.", "In our tests on oxides, the gap in r²SCAN with a U missed measured ones by 0.5 eV on average, and was about as often too wide as too narrow.", "r²SCAN+U can choose the wrong magnetic order, or give one to a crystal that really has none."], "caution": "Some of these results are doubtful; see the notes after them.", "structure": {"cell": {"a": 5.339, "b": 6.699, "c": 6.773, "alpha": 107.16, "beta": 99.28, "gamma": 104.33}, "sites": [["Fe", "2i", 0.0603, 0.6857, 0.9179], ["Fe", "2i", 0.1551, 0.0552, 0.7387], ["Fe", "2i", 0.2255, 0.402, 0.5641], ["Fe", "2i", 0.324, 0.7678, 0.3607], ["Fe", "2i", 0.4115, 0.1606, 0.1838], ["O", "1a", 0, 0, 0], ["O", "2i", 0.0809, 0.3748, 0.8282], ["O", "2i", 0.1752, 0.7235, 0.6535], ["O", "2i", 0.2567, 0.072, 0.4485], ["O", "2i", 0.3288, 0.447, 0.2904], ["O", "2i", 0.4409, 0.8397, 0.0965]], "relaxed_in": "r²SCAN+U (U = 2.5 eV on Fe)", "before_relaxation": {"source": "a calculated one from the Materials Project", "space_group": "P-1", "cell": {"a": 5.354, "b": 6.807, "c": 6.88, "alpha": 107.41, "beta": 98.42, "gamma": 104.79}, "sites": [["Fe", "2i", 0.0569, 0.6838, 0.9155], ["Fe", "2i", 0.1492, 0.0559, 0.7355], ["Fe", "2i", 0.2262, 0.4037, 0.5601], ["Fe", "2i", 0.3296, 0.767, 0.3611], ["Fe", "2i", 0.4136, 0.1545, 0.1824], ["O", "1a", 0, 0, 0], ["O", "2i", 0.0749, 0.375, 0.8282], ["O", "2i", 0.1743, 0.7246, 0.6525], ["O", "2i", 0.2595, 0.0758, 0.4487], ["O", "2i", 0.3317, 0.4452, 0.2859], ["O", "2i", 0.4378, 0.8362, 0.0937]]}}, "values": {"formation_energy_eV_per_atom": -1.462, "energy_above_hull_meV_per_atom": 51, "band_gap_eV": 0.95, "density_g_per_cm3": 5.62, "volume_Å3_per_atom": 10.33, "magnetic_order": "antiferromagnetic", "kind_of_order_is_decided_in_this_method": true, "net_moment_μB_per_formula_unit": 0.0, "dimensions_of_bonding": 3, "is_polar": false, "nearest_neighbours_Å": {"Fe–O": 2.02}, "neighbours": {"Fe1": "6 O at 2.02 to 2.13 Å [FeO₆ octahedron, angles 84 to 97°]", "Fe2": "6 O at 2.10 to 2.20 Å and 2 Fe at 2.88 and 2.90 Å [FeO₆ octahedron, angles 85 to 99°]", "Fe3": "6 O at 2.10 to 2.26 Å and 8 Fe at 2.88 to 3.12 Å [FeO₆ octahedron, angles 81 to 102°]", "Fe4": "6 O at 2.07 to 2.32 Å and 10 Fe at 2.93 to 3.13 Å [FeO₆ octahedron, uneven bonds, angles 85 to 101°]", "Fe5": "6 O at 2.03 to 2.26 Å [FeO₆ octahedron, uneven bonds, angles 83 to 107°]", "O1, O3 and O4": "6 Fe at 2.05 to 2.32 Å", "O2, O5 and O6": "5 Fe at 2.02 to 2.26 Å"}, "lowest_mixture_of_other_formulas": [{"formula": "Fe3O4", "space_group": "Imma", "share_of_atoms": 0.917, "formation_energy_eV_per_atom": -1.65, "structure_is_from": "the Materials Project"}, {"formula": "Fe", "share_of_atoms": 0.083}], "energy_above_that_mixture_meV_per_atom": 51}, "notes_on_the_results": {"notes": ["Through its 6 O, Fe1 shares edges with 10 Fe, and corners with 6 Fe (Fe–O–Fe 165 to 180°). Through its 6 O, Fe2 shares edges with 11 Fe, and corners with 6 Fe (Fe–O–Fe 168 to 180°). Through their 6 O, Fe3 to Fe5 each share edges with 11 Fe, and corners with 5 Fe (Fe–O–Fe 165 to 180°).", "Another structure of this formula, one from the Materials Project in space group P-1 too but with its atoms arranged differently, lies 9 meV per atom below the crystal. That structure has a formation energy of −1.470 eV per atom and 10.4 Å³ per atom, and is listed with 42 atoms in its primitive cell. On its own mesh of k-points, that structure's gap is 1.1 eV in r²SCAN+U (a full calculation may find another magnetic order, and a gap that differs by about 1 eV).", "The lowest calculated mixture of competing phases rests on the fitted energy of Fe, with which that metal's compounds are usually off by 0.1 eV for each of its atoms, and seldom by over 0.3. Alloys and other metal-rich compounds of Fe are left out in r²SCAN+U, and one of them might lower the mixture.", "Occupations of the d shells' natural orbitals, out of 1 for each spin, with U = 2.5 eV on Fe: Fe1, majority 1.00 × 3, 0.99 × 2 and minority 0.28, 0.27, 0.13, 0.10, 0.09; Fe2, majority 1.00 × 2, 0.99 × 3 and minority 0.96, 0.14, 0.10, 0.05, 0.04; Fe3, majority 1.00 × 2, 0.99 × 3 and minority 0.97, 0.14, 0.09, 0.05, 0.04; Fe4, majority 1.00 × 2, 0.99 × 3 and minority 0.95, 0.15, 0.09, 0.05, 0.04. Other sites are left out.", "The electrons with a U may settle in several states, and this is the lowest that a search found in this cell.", "Whether the band gap is direct is left open, since the calculated cell, of 42 atoms, is nearly 22 copies of a smaller one, whose bands it folds together."]}, "run_times": {"relaxation_and_ground_state": ["The learned potential PET-OMat, first guess at the structure, which DFT may not use (21 atoms): 9 s on 4 vCPUs (Intel Xeon).", "r²SCAN+U single point, 63 runs: from 10 s (42 atoms, 12 k-points, spin-polarised, light settings) to 78 s (42 atoms, 48 k-points, spin-polarised, light settings) on 16 vCPUs, summing to 34 min.", "r²SCAN+U search for the lowest filling of the orbitals (21 atoms, 12 k-points, spin-polarised, light settings): 10 min on 4 vCPUs (AMD EPYC).", "r²SCAN+U search for the lowest filling of the orbitals (42 atoms, 8 k-points, spin-polarised, light settings): 42 s on 16 vCPUs (AMD EPYC).", "r²SCAN+U relaxation, 2 runs (spin-polarised): 65 s (21 atoms, 96 k-points, 8 steps) and 84 s (42 atoms, 48 k-points, 7 steps) on 16 vCPUs (AMD EPYC).", "r²SCAN+U single point with band energies, 2 runs (42 atoms, 96 k-points, spin-polarised): 74 s (bands at 29 k-points) and 6.0 min (bands at 186 k-points) on 16 vCPUs.", "Together these used 12 vCPU-hours."]}}